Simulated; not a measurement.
{"formula": "V4P2N", "space_group": "Pbam", "property": "optical response and colour of a metal", "method": {"name": "r²SCAN", "program": "dft", "known_error": "In our tests on 21 metals, its reflectance near 633 nm missed the measured one by 4 percentage points in the median, but by 19 to 28 in copper, TiN and AuAl₂, and in an earlier test by 38 in VN."}, "notes": ["The spectrum is that of independent particles, without local fields or spin–orbit coupling. The free electrons' damping isn't calculated, but taken as 0.1 eV. The transitions between bands are smeared by 0.1 eV, and their lifetimes, which would smooth peaks and dips, are left out.", "A reflectance is a flat surface's at normal incidence, and the colour is that of its mirror reflection in daylight. They and ε are means over polarisations. The film is free-standing and has that mean ε, and the sunlight is AM1.5G. The sphere is far smaller than the wavelength, and a value for a range is a mean over photon energy.", "The lowest plasmon is taken as the first energy at which ε₁ rises through zero with an ε₂ under 2, or under 5 if that zero is sharp. The strongest peak of energy loss can lie far higher. Over 8 eV ε₁ often grazes zero, so the plasmon can be many eV wide, and another zero could have counted. Its energy hasn't been tested against measurement."], "values": {"unscreened_plasma_energy_of_free_electrons_eV": 2.68, "least_unscreened_plasma_energy_over_polarisations_eV": 2.58, "polarisation_of_plasmon_and_onset": "none, as they are those of the mean ε", "lowest_plasmon_eV": 21.47, "interband_onset_eV": null, "reflectance_percent": {"450 nm": 52, "550 nm": 57, "633 nm": 59, "650 nm": 59}, "permittivity_at_633_nm": {"ε1": -1.1, "ε2": 26}, "interband_ε2": {"0.5 eV": 86, "0.75 eV": 56, "1 eV": 46, "1.25 eV": 39, "1.5 eV": 31, "2 eV": 26, "3 eV": 13, "5 eV": 12}, "plasmonic_quality_−ε1/ε2_at_633_nm": 0.04, "colour_CIELAB": {"L*": 80, "a*": 0, "b*": 5, "C*": 5}, "sunlight_absorbed_by_an_opaque_piece_percent": 40, "daylight_through_a_10_nm_film_percent": 20, "width_of_hyperbolic_range_eV": 0.0, "absorption_of_a_small_sphere_in_water_um2_per_um3": {"400 to 700 nm": 15, "700 to 1350 nm": 4.1}, "mean_interband_ε2_from_800_to_2500_nm": 48}, "structure": {"cell": {"a": 6.051, "b": 8.903, "c": 3.064}, "sites": [["V", "4g", 0.1909, 0.0707, 0], ["V", "4h", 0.1416, 0.8017, 0.5], ["P", "4g", 0.0648, 0.3504, 0], ["N", "2b", 0, 0, 0.5]], "relaxed_in": "r²SCAN", "starting_structure": "a calculated one from the Alexandria database"}, "ground_state": {"method": "r²SCAN", "program": "dft", "energy_above_hull_meV_per_atom": 58, "magnetic_order": "none"}, "notes_on_the_results": {"notes": ["The free electrons' plasma energy is 2.68 eV (2.6 along a, 2.8 along b and 2.7 along c). The mean ε₁ first rises through zero at 0.79 eV, but with an ε₂ of 55 that is too damped to count as a plasmon. The lowest zero that is sharp, or has little loss, is the plasmon at 21.47 eV.", "Up to 8 eV, the mean ε₂ of the transitions between bands has a local peak of 13 at 4.7 eV. It is already over 1 at 0.3 eV, the lowest energy that is looked at, so no onset is given. A clear window, in which it stays under 1 just above the plasmon, is looked for only where the plasmon lies under 5 eV.", "At 633 nm, depending on the polarisation, it reflects 61% along a, 58% along b and 57% along c, a contrast of 4 points.", "Between 0.5 and 5 eV, a small sphere of it in water absorbs with its most prominent peak at 4.16 eV, where its cross-section for each volume is 35 μm² per μm³ and ε is −0.16 + 9.6i for the polarisation that absorbs most. By 5 eV that cross-section has risen further, to 43. The sphere's plasmon needs ε₁ near −3.5 and a small ε₂.", "From 4.76 eV to 6.36 eV, ε₁ is negative for one polarisation and positive for another, and that is the widest of several such stretches. But to count as hyperbolic it has to be larger in size than ε₂ in both, and no such range is 0.05 eV wide. Within that stretch it comes nearest at 5.84 eV, where ε is −1.2 + 8.8i along a, 1.8 + 9.2i along b and −1.8 + 9.2i along c."]}, "run_times": {"this_property": ["r²SCAN single point with independent-particle optics (14 atoms, 384 k-points, 192-point k-mesh for the optics, 163 bands, k·p interpolation between the k-points): 4.2 min on 4 vCPUs (Intel Xeon)."]}}